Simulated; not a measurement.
{"formula": "Cu2CdSnTe4", "space_group": "I-42m", "property": "point defect", "of": {"defect": "Mg on Cu's site"}, "method": {"name": "r²SCAN+rVV10 supercell at one k-point, searched from several starting structures in PBEsol, corrected for its size, and set against HSE06's band edges", "program": "VASP 6.6.1, with our DFT code for the band edges and the permittivity, and pydefect 0.10.1 for the correction", "known_error": "Twenty donors' levels were 0.15 eV from measured ones on average, but the seven deeper than 0.1 eV were 0.4 off and the worst 1.4; formation energies were 0.5 eV off for Schottky and Frenkel pairs, nearly all in halides, and a like calculation of neutral oxygen vacancies was 0.8 eV off."}, "notes": ["Charges from +1 to −1 were calculated, in a supercell of 48 atoms whose images lie 11.6 Å apart. There, at one mean-value k-point, away from Γ, VASP relaxed eight defect structures with PBEsol, and then, with r²SCAN+rVV10, the best at each charge that the defect held. A relaxation stops, often at its first step in the second functional, once it is predicted to gain under 4 meV more in the first or 8 meV in the second, and that gain is counted. One that runs out of steps may have up to 50 meV left. The size correction (after Kumagai and Oba) uses a static permittivity of 12.9 to 13.7 by axis, from our DFT code's perturbation theory with r²SCAN. That functional gives this crystal a direct gap of only 0.21 eV, so the permittivity is a rough one, from a coarse k-mesh that avoids the points of high symmetry.", "Only the nearest neighbours are listed, so longer bonds may be left out.", "The remaining notes are on the crystal's structure and ground state.", "r²SCAN+rVV10 puts Cu's and Ag's filled d levels too high, so such a compound's gap is typically 0.6 to 1.1 eV too narrow, and can close.", "With spin–orbit coupling a gap in r²SCAN+rVV10 is usually too narrow, so it needn't be nearer the real one than the gap without."], "caution": "Some of these results are doubtful; see the notes after them.", "structure": {"cell": {"a": 6.218, "c": 12.299}, "sites": [["Cu", "4d", 0, 0.5, 0.25], ["Cd", "2a", 0, 0, 0], ["Sn", "2b", 0, 0, 0.5], ["Te", "8i", 0.2479, 0.2479, 0.358]], "relaxed_in": "r²SCAN+rVV10", "starting_structure": "a calculated one from the Materials Project"}, "values": {"host_band_gap_eV": 0.71, "stable_charges": [1, 0], "transition_levels": [{"charges": "+1/0", "above_valence_band_eV": 0.69, "below_conduction_band_eV": 0.02, "kind": "shallow donor"}], "formation_energy_with_fermi_level_at_valence_band_top_eV": {"+1": 0.12, "0": 0.81}, "formation_energy_with_fermi_level_in_mid_gap_eV": 0.48, "growth_for_these_energies": {"favours_the_defect": "most", "chemical_potentials_from_elements_at_0_K_eV": {"Mg": -1.84, "Cu": 0.0}, "in_equilibrium_with": ["the phases into which the crystal would decompose, in its place", "solid CdTe from the Materials Project", "solid SnTe from the Materials Project", "solid MgTe from the Materials Project"]}}, "ground_state": {"method": "r²SCAN+rVV10", "program": "our DFT code", "energy_above_hull_meV_per_atom": 12, "magnetic_order": "none"}, "notes_on_the_results": {"notes": ["Aligned by the mean electrostatic potential, HSE06's valence-band top lies 0.39 eV below r²SCAN+rVV10's, and its conduction-band bottom 0.12 eV above r²SCAN+rVV10's, whose gap is 0.19 eV with the supercell's settings. Spin–orbit coupling is left out, and may narrow that gap by up to a few tenths of an eV. Unless it is said below, a deep level stays put while those edges move, so its depth changes by that edge's shift.", "The level (+1/0) is shallow: no deeper state of its electron was found by a search that began in PBEsol, and a hydrogen-like model with a calculated band mass of 0.21 free-electron masses binds it by roughly 0.016 eV.", "At a charge of +1, it has 4 Te at 2.76 Å, where Cu had 4 Te at 2.57 Å.", "These energies put the crystal 12 meV per atom above its competing phases of other formulas, which is within the functional's error, so it is taken as level with them, which narrows the chemical potentials' range or fixes them.", "At a charge of −1 the extra electrons spread widely from each of the search's usual starting structures that settled in PBEsol, whose conduction band lies too low. So four distorted starting structures were relaxed again at a k-point where that band lies 0.20 eV higher. None gave a settled structure with those electrons localised in the gap. A DX centre isn't ruled out."]}, "run_times": {"this_property": ["Our DFT code, r²SCAN single point, 2 runs (8 atoms): 9 s (36 k-points) and 13 s (144 k-points) on 4 vCPUs (AMD EPYC).", "Our DFT code, r²SCAN single point with band energies, 4 runs (8 atoms): from 9 s (5×5×5 k-mesh, bands at 3 k-points) to 23 s (5×5×5 k-mesh, bands at 61 k-points) on 4 vCPUs (AMD EPYC), summing to 54 s.", "Our DFT code, HSE06 single point with band energies, 2 runs (8 atoms, 75 k-points): 79 s (bands at 2 k-points) and 1.8 min (bands at 3 k-points) on 16 vCPUs (AMD EPYC).", "Our DFT code, HSE06 single point (8 atoms, 75 k-points): 40 s on 16 vCPUs (AMD EPYC).", "Our DFT code, r²SCAN DFPT permittivity and Born charges with their ground state (8 atoms, 32 k-points): 8.8 min on 4 vCPUs (AMD EPYC).", "Our DFT code, r²SCAN DFPT Γ-point phonons with their ground state (8 atoms, 32 k-points): 29 min on 4 vCPUs (AMD EPYC).", "pydefect, finite-size charge corrections, 7 runs: 2 to 3 s each on 4 vCPUs (AMD EPYC), summing to 15 s.", "Its runs, timed or not, include those on the perfect crystal, and any on an element, but not those behind its hull of competing phases."]}}